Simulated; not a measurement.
{"formula": "Tl6SeBr2Cl2", "space_group": "C2/m", "property": "electric field gradients and quadrupole couplings", "method": {"name": "r²SCAN+rVV10", "program": "dft", "known_error": "In our tests on 74 crystals, 83 quadrupole couplings of various elements lay typically 10% from the measured ones, and within 25% four times in five, though small ones can be far off."}, "notes": ["The gradients are for atoms at rest. Vzz is the tensor's principal value of largest size. A coupling is the size of eQVzz/h, for the isotope's tabulated quadrupole moment Q (Stone, IAEA, INDC(NDS)-0833, 2021). A site's number counts its element's sites in the structure's order.", "Spin–orbit coupling is left out, which can move the gradients at and beside Tl. In our tests it moved some heavy elements' by next to nothing, and Bi's in Bi₂Se₃ by over half.", "We haven't compared a gradient at Tl1 and Tl2 with measurement, so the known error doesn't cover it.", "The remaining notes are on the crystal's structure and ground state.", "Without spin–orbit coupling, the gap in r²SCAN+rVV10 of a halide of Tl or Pb is typically about 10% too narrow.", "With spin–orbit coupling a gap in r²SCAN+rVV10 is usually too narrow, so it needn't be nearer the real one than the gap without."], "structure": {"cell": {"a": 6.863, "b": 14.061, "c": 8.02, "beta": 114.17}, "sites": [["Tl", "4i", 0.2775, 0, 0.7959], ["Tl", "8j", 0.1997, 0.351, 0.7374], ["Se", "2a", 0, 0, 0], ["Br", "4h", 0, 0.1469, 0.5], ["Cl", "4g", 0, 0.2907, 0]], "relaxed_in": "r²SCAN+rVV10", "starting_structure": "a calculated one from the Alexandria database"}, "values": {"sites": {"Tl1": {"Vzz_1e21_V_per_m2": -17.5, "asymmetry": 0.38}, "Tl2": {"Vzz_1e21_V_per_m2": -14.9, "asymmetry": 0.4}, "Se": {"Vzz_1e21_V_per_m2": 9.01, "asymmetry": 0.2}, "Br": {"Vzz_1e21_V_per_m2": -3.46, "asymmetry": 0.63, "isotope": "79Br", "quadrupole_coupling_size_MHz": 25.8, "highest_NQR_line_MHz": 13.7}, "Cl": {"Vzz_1e21_V_per_m2": -2.37, "asymmetry": 0.14, "Vzz_axis": "at 64° to its shortest bond (to Tl)", "isotope": "35Cl", "quadrupole_coupling_size_MHz": 4.69, "highest_NQR_line_MHz": 2.35}}}, "ground_state": {"method": "r²SCAN+rVV10", "program": "dft", "energy_above_hull_meV_per_atom": 48, "magnetic_order": "none"}, "notes_on_the_results": {"notes": ["By Löwdin's projections, Cl's p orbital along the axis of Vzz holds 1.83 electrons, and the two across it 1.79 each on average. These counts move charge from anions to cations, so they compare only between sites with like neighbours, and to about 0.03 electron. In our tests an imbalance of under 0.2 electron followed the gradient poorly."]}, "run_times": {"this_property": ["r²SCAN+rVV10 single point with electric field gradients (11 atoms, 108 k-points): 18 s on 16 vCPUs (Intel Xeon).", "r²SCAN+rVV10 single point (11 atoms, 108 k-points): 12 s on 16 vCPUs (Intel Xeon).", "Together these used 8.0 vCPU-minutes."]}}